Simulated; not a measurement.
{"material": "Si₀.₃₄₃₇₅Ge₀.₆₅₆₂₅/Si₀.₁₈₇₅Ge₀.₈₁₂₅ on Si₀.₂₅Ge₀.₇₅(110)", "family": "junctions of silicon, germanium and tin", "design": {"substrate": "Si0.25Ge0.75", "face": "110", "first": "Si0.34375Ge0.65625", "second": "Si0.1875Ge0.8125"}, "junction": "Si₀.₃₄₃₇₅Ge₀.₆₅₆₂₅/Si₀.₁₈₇₅Ge₀.₈₁₂₅ on Si₀.₂₅Ge₀.₇₅(110)", "substrate": "Si0.25Ge0.75", "face": "110", "method": "VASP. Each layer is strained to the substrate's lattice and relaxed in r²SCAN+rVV10. Its band edges are HSE06's, plus the shift that spin–orbit coupling gives the valence edge in r²SCAN. A superlattice of the two, relaxed in r²SCAN, lines them up. An alloy's conduction edge is the centre of its lowest unfolded valley. Its valence edge comes from the centre of its cell's three top levels, split again by the standard three-band formula, with its parents' calculated splitting under this strain and the cell's own strength of spin–orbit coupling.", "check_against_measurements": {"summary": "Against 19 measured junctions on (001), the barrier for holes missed by 0.10 eV on average, which passed narrowly. Most were measured by only one laboratory each, 17 have pure silicon as one side, and only three differ in tin, by up to 10%. The four barriers for electrons all join silicon to alloys with at most 35% germanium, so those in germanium-rich or tin alloys are unchecked, as are junctions of germanium with its tin alloys, the (110) face and the gaps.", "properties": {"barrier for holes": {"bar": "met", "least_change_taken_as_resolved": "0.2 eV"}, "barrier for electrons": {"bar": "missed, with only four measured junctions against the six needed, though those were 0.05 eV off on average", "least_change_taken_as_resolved": "0.2 eV"}}}, "limits": "The atoms are at rest and the interfaces abrupt. Each layer is taken as coherent and uniform, whether or not it could be grown so. This method's gaps are mostly too small, by up to about 0.3 eV in cubic III–V compounds, 0.5 in cubic II–VI ones and 0.9 in ZnO, so it can close a narrow gap that is really open. Against the centre of the top levels in cells of 256 atoms, in r²SCAN without spin–orbit coupling, an alloy's valence edge was mostly within 0.04 eV, but up to 0.12 too low in alloys of very unlike anions, whose highest, partly localised level lay up to 0.18 above it. The small cell also mixes the valleys, so the conduction edge can lie 0.3 eV above the cell's lowest level, and is then uncertain by about 0.1.", "definition": "A barrier is the step in energy that a carrier meets in passing from the first layer into the second, as the mean of the superlattice's two interfaces. For electrons it is the second layer's conduction edge less the first's, and for holes the first layer's valence edge less the second's.", "barriers_eV": {"HSE06": {"electrons": 0.087, "holes": -0.106}, "HSE06 with spin–orbit coupling": {"electrons": 0.087, "holes": -0.129}}, "alignment_as_calculated": "of type II, with electrons in the first layer and holes in the second, whose edges lie 0.83 eV apart, though its smaller barrier is near enough to zero for the method's error to change the type", "first_layer": {"material": "Si0.34375Ge0.65625", "cell": "one special quasirandom structure of 32 atoms", "unstrained_a_by_Vegards_law_A": 5.575, "mean_strain_in_plane_percent": 0.38, "strain_along_growth_axis_percent": -0.29, "mean_tensile_stress_in_plane_GPa": 1.0, "mean_bond_lengths_A": {"Ge–Ge": 2.444, "Si–Ge": 2.406, "Si–Si": 2.368}, "band_gap_eV": {"HSE06": 1.013, "HSE06 with spin–orbit coupling": 0.955}, "HSE06_valleys_above_conduction_edge_eV": {"Δ": [0.01, 0.0, 0.0], "X": [0.13, 0.11, 0.09], "L": [0.15, 0.14, 0.2, 0.22], "Γ": [0.88]}, "splitting_of_top_two_valence_bands_from_its_parents_under_this_strain_eV": 0.032, "small_cells_own_highest_level_above_the_valence_edge_eV": 0.012, "structure_before_relaxing": {"cell_A": [[7.914, 0.0, 0.0], [0.0, 11.192, 0.0], [0.0, 0.0, 7.866]], "symbols": ["Ge", "Ge", "Ge", "Si", "Ge", "Ge", "Ge", "Ge", "Si", "Ge", "Ge", "Ge", "Si", "Si", "Ge", "Ge", "Ge", "Ge", "Si", "Ge", "Ge", "Si", "Si", "Ge", "Si", "Si", "Si", "Ge", "Ge", "Ge", "Si", "Ge"], "positions_A": [[0.0, 0.0, 0.983], [0.0, 1.399, 2.95], [1.978, 2.798, 2.95], [1.978, 4.197, 0.983], [0.0, 0.0, 4.917], [0.0, 1.399, 6.883], [1.978, 2.798, 6.883], [1.978, 4.197, 4.917], [0.0, 5.596, 0.983], [0.0, 6.995, 2.95], [1.978, 8.394, 2.95], [1.978, 9.793, 0.983], [0.0, 5.596, 4.917], [0.0, 6.995, 6.883], [1.978, 8.394, 6.883], [1.978, 9.793, 4.917], [3.957, 0.0, 0.983], [3.957, 1.399, 2.95], [5.935, 2.798, 2.95], [5.935, 4.197, 0.983], [3.957, 0.0, 4.917], [3.957, 1.399, 6.883], [5.935, 2.798, 6.883], [5.935, 4.197, 4.917], [3.957, 5.596, 0.983], [3.957, 6.995, 2.95], [5.935, 8.394, 2.95], [5.935, 9.793, 0.983], [3.957, 5.596, 4.917], [3.957, 6.995, 6.883], [5.935, 8.394, 6.883], [5.935, 9.793, 4.917]]}, "structure_after_relaxing": {"cell_A": [[7.914, 0.0, 0.0], [0.0, 11.192, 0.0], [0.0, 0.0, 7.861]], "symbols": ["Ge", "Ge", "Ge", "Si", "Ge", "Ge", "Ge", "Ge", "Si", "Ge", "Ge", "Ge", "Si", "Si", "Ge", "Ge", "Ge", "Ge", "Si", "Ge", "Ge", "Si", "Si", "Ge", "Si", "Si", "Si", "Ge", "Ge", "Ge", "Si", "Ge"], "positions_A": [[-0.017, -0.009, 0.987], [-0.029, 1.431, 2.94], [1.969, 2.844, 2.918], [1.981, 4.26, 0.978], [-0.013, -0.004, 4.909], [-0.027, 1.429, 6.886], [2.006, 2.82, 6.909], [1.955, 4.241, 4.919], [0.009, 5.587, 0.955], [-0.026, 6.963, 2.944], [2.006, 8.358, 2.944], [1.98, 9.797, 0.978], [-0.016, 5.608, 4.942], [-0.028, 6.962, 6.883], [1.947, 8.352, 6.881], [1.984, 9.792, 4.917], [3.976, 0.015, 0.952], [3.984, 1.436, 2.945], [5.941, 2.821, 2.944], [5.931, 4.205, 0.979], [3.972, 0.02, 4.944], [3.985, 1.435, 6.883], [5.911, 2.799, 6.884], [5.959, 4.182, 4.918], [3.947, 5.594, 1.006], [3.984, 6.984, 2.917], [5.911, 8.35, 2.939], [5.936, 9.736, 0.979], [3.974, 5.615, 4.888], [3.983, 6.986, 6.909], [5.963, 8.346, 6.886], [5.931, 9.731, 4.916]]}}, "second_layer": {"material": "Si0.1875Ge0.8125", "cell": "one special quasirandom structure of 32 atoms", "unstrained_a_by_Vegards_law_A": 5.609, "mean_strain_in_plane_percent": -0.23, "strain_along_growth_axis_percent": -0.02, "mean_tensile_stress_in_plane_GPa": -0.3, "mean_bond_lengths_A": {"Ge–Ge": 2.439, "Si–Ge": 2.401, "Si–Si": 2.361}, "band_gap_eV": {"HSE06": 0.994, "HSE06 with spin–orbit coupling": 0.914}, "HSE06_valleys_above_conduction_edge_eV": {"Δ": [0.03, 0.03, 0.0], "L": [0.05, 0.06, 0.04, 0.03], "X": [0.15, 0.14, 0.11], "Γ": [0.52]}, "splitting_of_top_two_valence_bands_from_its_parents_under_this_strain_eV": 0.02, "small_cells_own_highest_level_above_the_valence_edge_eV": -0.003, "structure_before_relaxing": {"cell_A": [[7.914, 0.0, 0.0], [0.0, 11.192, 0.0], [0.0, 0.0, 7.943]], "symbols": ["Ge", "Ge", "Si", "Ge", "Ge", "Si", "Ge", "Ge", "Si", "Ge", "Ge", "Ge", "Ge", "Ge", "Ge", "Ge", "Ge", "Ge", "Ge", "Ge", "Ge", "Ge", "Si", "Ge", "Si", "Ge", "Ge", "Ge", "Ge", "Si", "Ge", "Ge"], "positions_A": [[0.0, 0.0, 0.993], [0.0, 1.399, 2.979], [1.978, 2.798, 2.979], [1.978, 4.197, 0.993], [0.0, 0.0, 4.965], [0.0, 1.399, 6.95], [1.978, 2.798, 6.95], [1.978, 4.197, 4.965], [0.0, 5.596, 0.993], [0.0, 6.995, 2.979], [1.978, 8.394, 2.979], [1.978, 9.793, 0.993], [0.0, 5.596, 4.965], [0.0, 6.995, 6.95], [1.978, 8.394, 6.95], [1.978, 9.793, 4.965], [3.957, 0.0, 0.993], [3.957, 1.399, 2.979], [5.935, 2.798, 2.979], [5.935, 4.197, 0.993], [3.957, 0.0, 4.965], [3.957, 1.399, 6.95], [5.935, 2.798, 6.95], [5.935, 4.197, 4.965], [3.957, 5.596, 0.993], [3.957, 6.995, 2.979], [5.935, 8.394, 2.979], [5.935, 9.793, 0.993], [3.957, 5.596, 4.965], [3.957, 6.995, 6.95], [5.935, 8.394, 6.95], [5.935, 9.793, 4.965]]}, "structure_after_relaxing": {"cell_A": [[7.914, 0.0, 0.0], [0.0, 11.192, 0.0], [0.0, 0.0, 7.931]], "symbols": ["Ge", "Ge", "Si", "Ge", "Ge", "Si", "Ge", "Ge", "Si", "Ge", "Ge", "Ge", "Ge", "Ge", "Ge", "Ge", "Ge", "Ge", "Ge", "Ge", "Ge", "Ge", "Si", "Ge", "Si", "Ge", "Ge", "Ge", "Ge", "Si", "Ge", "Ge"], "positions_A": [[-0.001, 0.03, 0.961], [0.027, 1.427, 2.97], [1.982, 2.818, 2.964], [1.979, 4.22, 1.008], [-0.001, 0.029, 4.988], [-0.025, 1.426, 6.944], [1.952, 2.788, 6.947], [1.979, 4.173, 4.938], [0.001, 5.584, 0.99], [-0.004, 6.966, 2.945], [1.974, 8.389, 2.966], [1.977, 9.798, 0.979], [0.001, 5.585, 4.957], [0.005, 6.966, 6.967], [2.006, 8.36, 6.948], [1.977, 9.786, 4.97], [3.956, 0.012, 0.991], [3.93, 1.427, 2.97], [5.932, 2.818, 2.966], [5.936, 4.22, 0.955], [3.956, 0.012, 4.957], [3.984, 1.426, 6.943], [5.961, 2.789, 6.948], [5.936, 4.173, 4.992], [3.957, 5.6, 0.962], [3.961, 6.966, 2.947], [5.939, 8.389, 2.966], [5.936, 9.798, 0.987], [3.957, 5.601, 4.988], [3.953, 6.966, 6.966], [5.909, 8.359, 6.948], [5.936, 9.786, 4.962]]}}, "superlattice_before_relaxing": {"cell_A": [[7.914, 0.0, 0.0], [0.0, 11.192, 0.0], [0.0, 0.0, 31.584]], "symbols": ["Ge", "Ge", "Ge", "Si", "Ge", "Ge", "Ge", "Ge", "Si", "Ge", "Ge", "Ge", "Si", "Si", "Ge", "Ge", "Ge", "Ge", "Si", "Ge", "Ge", "Si", "Si", "Ge", "Si", "Si", "Si", "Ge", "Ge", "Ge", "Si", "Ge", "Ge", "Ge", "Ge", "Si", "Ge", "Ge", "Ge", "Ge", "Si", "Ge", "Ge", "Ge", "Si", "Si", "Ge", "Ge", "Ge", "Ge", "Si", "Ge", "Ge", "Si", "Si", "Ge", "Si", "Si", "Si", "Ge", "Ge", "Ge", "Si", "Ge", "Ge", "Ge", "Si", "Ge", "Ge", "Si", "Ge", "Ge", "Si", "Ge", "Ge", "Ge", "Ge", "Ge", "Ge", "Ge", "Ge", "Ge", "Ge", "Ge", "Ge", "Ge", "Si", "Ge", "Si", "Ge", "Ge", "Ge", "Ge", "Si", "Ge", "Ge", "Ge", "Ge", "Si", "Ge", "Ge", "Si", "Ge", "Ge", "Si", "Ge", "Ge", "Ge", "Ge", "Ge", "Ge", "Ge", "Ge", "Ge", "Ge", "Ge", "Ge", "Ge", "Si", "Ge", "Si", "Ge", "Ge", "Ge", "Ge", "Si", "Ge", "Ge"], "positions_A": [[7.897, 11.183, 0.987], [7.884, 1.431, 2.94], [1.969, 2.844, 2.918], [1.981, 4.26, 0.978], [7.901, 11.188, 4.909], [7.886, 1.429, 6.886], [2.006, 2.82, 6.909], [1.955, 4.241, 4.919], [0.009, 5.587, 0.955], [7.887, 6.963, 2.944], [2.006, 8.358, 2.944], [1.98, 9.797, 0.978], [7.897, 5.608, 4.942], [7.886, 6.962, 6.883], [1.947, 8.352, 6.881], [1.984, 9.792, 4.917], [3.976, 0.015, 0.952], [3.984, 1.436, 2.945], [5.941, 2.821, 2.944], [5.931, 4.205, 0.979], [3.972, 0.02, 4.944], [3.985, 1.435, 6.883], [5.911, 2.799, 6.884], [5.959, 4.182, 4.918], [3.947, 5.594, 1.006], [3.984, 6.984, 2.917], [5.911, 8.35, 2.939], [5.936, 9.736, 0.979], [3.974, 5.615, 4.888], [3.983, 6.986, 6.909], [5.963, 8.346, 6.886], [5.931, 9.731, 4.916], [7.897, 11.183, 8.848], [7.884, 1.431, 10.801], [1.969, 2.844, 10.779], [1.981, 4.26, 8.839], [7.901, 11.188, 12.77], [7.886, 1.429, 14.747], [2.006, 2.82, 14.77], [1.955, 4.241, 12.78], [0.009, 5.587, 8.816], [7.887, 6.963, 10.805], [2.006, 8.358, 10.805], [1.98, 9.797, 8.839], [7.897, 5.608, 12.803], [7.886, 6.962, 14.745], [1.947, 8.352, 14.742], [1.984, 9.792, 12.778], [3.976, 0.015, 8.813], [3.984, 1.436, 10.806], [5.941, 2.821, 10.805], [5.931, 4.205, 8.84], [3.972, 0.02, 12.805], [3.985, 1.435, 14.744], [5.911, 2.799, 14.745], [5.959, 4.182, 12.779], [3.947, 5.594, 8.867], [3.984, 6.984, 10.779], [5.911, 8.35, 10.8], [5.936, 9.736, 8.84], [3.974, 5.615, 12.749], [3.983, 6.986, 14.77], [5.963, 8.346, 14.747], [5.931, 9.731, 12.777], [7.913, 0.03, 16.683], [0.027, 1.427, 18.692], [1.982, 2.818, 18.687], [1.979, 4.22, 16.731], [7.913, 0.029, 20.71], [7.889, 1.426, 22.666], [1.952, 2.788, 22.67], [1.979, 4.173, 20.66], [0.001, 5.584, 16.712], [7.91, 6.966, 18.668], [1.974, 8.389, 18.688], [1.977, 9.798, 16.701], [0.001, 5.585, 20.679], [0.005, 6.966, 22.689], [2.006, 8.36, 22.671], [1.977, 9.786, 20.692], [3.956, 0.012, 16.713], [3.93, 1.427, 18.692], [5.932, 2.818, 18.688], [5.936, 4.22, 16.678], [3.956, 0.012, 20.679], [3.984, 1.426, 22.666], [5.961, 2.789, 22.671], [5.936, 4.173, 20.714], [3.957, 5.6, 16.684], [3.961, 6.966, 18.669], [5.939, 8.389, 18.689], [5.936, 9.798, 16.71], [3.957, 5.601, 20.71], [3.953, 6.966, 22.689], [5.909, 8.359, 22.671], [5.936, 9.786, 20.684], [7.913, 0.03, 24.614], [0.027, 1.427, 26.623], [1.982, 2.818, 26.617], [1.979, 4.22, 24.661], [7.913, 0.029, 28.641], [7.889, 1.426, 30.597], [1.952, 2.788, 30.6], [1.979, 4.173, 28.591], [0.001, 5.584, 24.643], [7.91, 6.966, 26.598], [1.974, 8.389, 26.619], [1.977, 9.798, 24.632], [0.001, 5.585, 28.61], [0.005, 6.966, 30.62], [2.006, 8.36, 30.601], [1.977, 9.786, 28.623], [3.956, 0.012, 24.644], [3.93, 1.427, 26.623], [5.932, 2.818, 26.619], [5.936, 4.22, 24.608], [3.956, 0.012, 28.61], [3.984, 1.426, 30.596], [5.961, 2.789, 30.601], [5.936, 4.173, 28.645], [3.957, 5.6, 24.615], [3.961, 6.966, 26.6], [5.939, 8.389, 26.619], [5.936, 9.798, 24.64], [3.957, 5.601, 28.641], [3.953, 6.966, 30.619], [5.909, 8.359, 30.601], [5.936, 9.786, 28.615]]}, "superlattice_after_relaxing": {"cell_A": [[7.914, 0.0, 0.0], [0.0, 11.192, 0.0], [0.0, 0.0, 31.584]], "symbols": ["Ge", "Ge", "Ge", "Si", "Ge", "Ge", "Ge", "Ge", "Si", "Ge", "Ge", "Ge", "Si", "Si", "Ge", "Ge", "Ge", "Ge", "Si", "Ge", "Ge", "Si", "Si", "Ge", "Si", "Si", "Si", "Ge", "Ge", "Ge", "Si", "Ge", "Ge", "Ge", "Ge", "Si", "Ge", "Ge", "Ge", "Ge", "Si", "Ge", "Ge", "Ge", "Si", "Si", "Ge", "Ge", "Ge", "Ge", "Si", "Ge", "Ge", "Si", "Si", "Ge", "Si", "Si", "Si", "Ge", "Ge", "Ge", "Si", "Ge", "Ge", "Ge", "Si", "Ge", "Ge", "Si", "Ge", "Ge", "Si", "Ge", "Ge", "Ge", "Ge", "Ge", "Ge", "Ge", "Ge", "Ge", "Ge", "Ge", "Ge", "Ge", "Si", "Ge", "Si", "Ge", "Ge", "Ge", "Ge", "Si", "Ge", "Ge", "Ge", "Ge", "Si", "Ge", "Ge", "Si", "Ge", "Ge", "Si", "Ge", "Ge", "Ge", "Ge", "Ge", "Ge", "Ge", "Ge", "Ge", "Ge", "Ge", "Ge", "Ge", "Si", "Ge", "Si", "Ge", "Ge", "Ge", "Ge", "Si", "Ge", "Ge"], "positions_A": [[7.896, 11.199, 0.941], [7.885, 1.432, 2.917], [1.972, 2.846, 2.919], [1.982, 4.256, 0.977], [7.899, 11.189, 4.894], [7.886, 1.43, 6.877], [2.007, 2.82, 6.907], [1.954, 4.244, 4.919], [0.014, 5.568, 1.002], [7.886, 6.961, 2.967], [2.002, 8.357, 2.942], [1.981, 9.799, 0.978], [7.897, 5.609, 4.958], [7.886, 6.963, 6.893], [1.947, 8.353, 6.881], [1.984, 9.792, 4.915], [3.972, 0.006, 1.001], [3.984, 1.445, 2.967], [5.94, 2.824, 2.944], [5.933, 4.204, 0.977], [3.972, 0.02, 4.956], [3.985, 1.436, 6.889], [5.909, 2.8, 6.882], [5.96, 4.184, 4.919], [3.945, 5.603, 0.969], [3.984, 6.984, 2.898], [5.913, 8.348, 2.952], [5.931, 9.753, 1.014], [3.973, 5.617, 4.875], [3.984, 6.986, 6.902], [5.964, 8.346, 6.891], [5.93, 9.729, 4.924], [7.896, 11.185, 8.843], [7.884, 1.432, 10.801], [1.969, 2.848, 10.778], [1.981, 4.26, 8.836], [7.896, 11.183, 12.77], [7.884, 1.428, 14.745], [2.005, 2.799, 14.74], [1.955, 4.25, 12.776], [0.01, 5.586, 8.818], [7.887, 6.963, 10.802], [2.007, 8.359, 10.804], [1.98, 9.798, 8.839], [7.894, 5.612, 12.799], [7.885, 6.967, 14.735], [1.945, 8.352, 14.744], [1.985, 9.793, 12.778], [3.976, 0.016, 8.816], [3.984, 1.44, 10.806], [5.941, 2.824, 10.801], [5.931, 4.206, 8.837], [3.977, 0.018, 12.8], [3.987, 1.435, 14.731], [5.911, 2.802, 14.738], [5.959, 4.184, 12.774], [3.946, 5.593, 8.862], [3.984, 6.983, 10.773], [5.91, 8.348, 10.793], [5.935, 9.738, 8.84], [3.976, 5.621, 12.749], [3.985, 6.993, 14.775], [5.966, 8.357, 14.743], [5.93, 9.724, 12.766], [7.912, 0.014, 16.726], [0.026, 1.426, 18.713], [1.98, 2.817, 18.685], [1.977, 4.225, 16.733], [7.914, 0.029, 20.725], [7.888, 1.427, 22.675], [1.951, 2.79, 22.673], [1.981, 4.17, 20.66], [-0.004, 5.602, 16.665], [7.909, 6.967, 18.642], [1.979, 8.39, 18.69], [1.977, 9.796, 16.701], [0.001, 5.584, 20.662], [0.005, 6.962, 22.681], [2.008, 8.357, 22.67], [1.977, 9.786, 20.694], [3.961, 0.023, 16.662], [3.931, 1.42, 18.667], [5.934, 2.815, 18.688], [5.934, 4.221, 16.681], [3.956, 0.014, 20.667], [3.984, 1.428, 22.658], [5.963, 2.791, 22.673], [5.936, 4.171, 20.714], [3.96, 5.59, 16.723], [3.962, 6.965, 18.69], [5.936, 8.392, 18.674], [5.94, 9.781, 16.672], [3.958, 5.597, 20.724], [3.954, 6.963, 22.697], [5.908, 8.358, 22.665], [5.936, 9.786, 20.675], [7.913, 0.029, 24.616], [0.027, 1.426, 26.623], [1.981, 2.815, 26.619], [1.98, 4.22, 24.667], [7.918, 0.036, 28.643], [7.889, 1.428, 30.6], [1.952, 2.811, 30.633], [1.98, 4.163, 28.595], [-0.0, 5.584, 24.641], [7.909, 6.964, 26.6], [1.974, 8.389, 26.618], [1.977, 9.797, 24.63], [0.004, 5.581, 28.615], [0.007, 6.959, 30.631], [2.009, 8.358, 30.601], [1.976, 9.784, 28.623], [3.957, 0.013, 24.639], [3.93, 1.425, 26.623], [5.932, 2.817, 26.623], [5.936, 4.219, 24.613], [3.952, 0.016, 28.617], [3.982, 1.429, 30.609], [5.96, 2.789, 30.609], [5.937, 4.172, 28.651], [3.959, 5.6, 24.622], [3.962, 6.966, 26.604], [5.94, 8.392, 26.627], [5.936, 9.796, 24.639], [3.955, 5.594, 28.64], [3.952, 6.956, 30.616], [5.906, 8.346, 30.604], [5.937, 9.791, 28.627]]}, "run_times": ["r²SCAN+rVV10 relaxation of a strained layer in VASP, 2 runs (32 atoms): 1,790 to 2,279 s each on 16 vCPUs (AMD EPYC).", "r²SCAN and HSE06 levels of a strained layer in VASP, 2 runs (32 atoms): 2,324 to 3,080 s each on 16 vCPUs (AMD EPYC).", "r²SCAN levels of a strained layer, without and with spin–orbit coupling, in VASP, 2 runs (32 atoms): 601 to 933 s each on 16 vCPUs (AMD EPYC).", "r²SCAN relaxation of the superlattice in VASP (128 atoms): 4,110 s on 60 vCPUs (AMD EPYC)."]}